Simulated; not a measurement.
{"formula": "MoSe2", "space_group": "P6_3/mmc", "property": "relaxed structure and ground state", "method": {"name": "r²SCAN+D3", "program": "dft", "in_general": "The crystal is relaxed with density functional theory in a plane-wave PAW code, using r²SCAN+D3, with spin. That is r²SCAN, a meta-GGA functional, with the D3(BJ) correction for dispersion forces. DFT starts from a learned potential's guess (PET-MAD or PET-OMat) where that lies near the starting structure, and from the starting structure too where the guess goes far. A few collinear magnetic orders are tried wherever a moment survives, and the relaxation keeps the starting symmetry unless such an order lowers it. All this is at 0 K, for perfectly ordered crystals, without zero-point energy, spin–orbit coupling or a Hubbard U. D3 adds an attraction between pairs of atoms, whose strength goes by their elements and their numbers of neighbours. It is used with Becke–Johnson damping and without its three-body term. D4 has one, but its pair terms differ too, since they depend on charges and have other fitted numbers. In the binding between layers, chains or molecules, that difference outweighed the triples in about half of 38 crystals that we compared. For some elements the pairs' strength can change abruptly with the number of neighbours, which put steps of up to 75 meV per atom in the energies of their measured crystals as we scaled the cells. Such steps turned up with Cr, Mn, Fe, Co, Ni, Ge, Mo, Tc, Ru, Pd, In, Sn, W, Re, Tl and Pb, though seldom with some of them."}, "notes": ["The dispersion term of r²SCAN+D3 can change abruptly with an atom's number of neighbours. As we scaled measured crystals' cells, this put steps of up to 13 meV per atom in the energies of some with Mo. We didn't check this crystal or its elements' references for such a step. One could make its cell and energy wrong."], "structure": {"cell": {"a": 3.301, "c": 13.013}, "sites": [["Mo", "2c", "1/3", "2/3", 0.25], ["Se", "4f", "1/3", "2/3", 0.6228]], "relaxed_in": "r²SCAN+D3", "starting_structure": "a calculated one from the Materials Project", "before_relaxation": {"space_group": "P6_3/mmc", "cell": {"a": 3.322, "c": 13.543}, "sites": [["Mo", "2c", "1/3", "2/3", 0.25], ["Se", "4f", "1/3", "2/3", 0.6278]]}}, "values": {"volume_Å3_per_atom": 20.47, "density_g_per_cm3": 6.87, "formation_energy_eV_per_atom": -0.752, "band_gap_eV": 0.98, "least_direct_gap_eV": 1.5, "magnetic_order": "none"}, "measured": ["Measured at an unlisted temperature: a = 3.288 Å and c = 12.900 Å (James and Lavik, Acta Crystallographica 16, 1183, 1963; COD 2310945). The relaxed volume is 1.7% larger. Only the cell is compared, since that entry's coordinates are uncertain."], "notes_on_the_results": {"notes": ["Relaxed MoSe₂: space group P6_3/mmc, 6 atoms in the primitive cell, 20.47 Å³ per atom, 6.87 g/cm³", "Neighbours: Mo has 6 Se at 2.52 Å and 6 Mo at 3.30 Å [MoSe₆ trigonal prism]. Se has 3 Mo at 2.52 Å.", "The strongest bonds, judged by their lengths, form layers, and the shortest contact between those is Se–Se at 3.72 Å.", "Formation energy: −0.752 eV per atom, from bcc Mo (space group Im-3m) and trigonal Se (space group P3_121).", "Magnetism: no moments survive from a start with parallel spins.", "Band gap (r²SCAN+D3): 0.98 eV, indirect, from Γ to a point near k = (0.18, 0.18, 0). The least direct gap is 1.50 eV, at K. Here k is in the reciprocal axes of the conventional cell."]}, "run_times": {"this_calculation": ["r²SCAN+D3 single point (6 atoms, 98 k-points, spin-polarised): 12 s on 4 vCPUs (Intel Xeon).", "r²SCAN+D3 relaxation, 3 runs (6 atoms): from 10 s (98 k-points, 2 steps) to 19 s (363 k-points, 4 steps) on 4 vCPUs, summing to 46 s.", "r²SCAN+D3 single point with band energies, 3 runs (6 atoms, 300 k-points): from 4 s (bands at 20 k-points) to 16 s (bands at 8 k-points) on 4 vCPUs, summing to 31 s.", "s-dftd3, D3 dispersion energies at several volumes (6 atoms): 1 s on 4 vCPUs (AMD EPYC).", "Together these used 6.0 vCPU-minutes."]}}